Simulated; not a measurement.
{"title": "A matched pair for the selective deposition of Mo: Mo(CO)₆, with MeSO₃H as the inhibitor, on W(110) and on Si₃N₄", "precursor": "Mo(CO)₆ [hexacarbonylmolybdenum]", "inhibitor": "MeSO₃H [methanesulfonic acid]", "co-reactant": "H₂ [hydrogen]", "series": ["Selective deposition: each precursor, after MeSO₃H [methanesulfonic acid], on two surfaces. The first is bare W(110), and the second is amorphous Si₃N₄ with 4.3 NH₂ and 4.3 NH per nm²", "Selective deposition: Mo(CO)₆ [hexacarbonylmolybdenum], after each inhibitor, on two surfaces. The first is bare W(110), and the second is amorphous Si₃N₄ with 4.3 NH₂ and 4.3 NH per nm²"], "method": "Plane-wave PAW DFT, on periodic slabs. Learned potentials quenched any glass and proposed the poses and paths, and r²SCAN+rVV10 refined the lowest, so it gives the structures, bond lengths and charges. The other functionals' energies are single points on those structures, with hybrids only where the slab has a gap. A lower pose or path may exist, and only a few sorts of first reaction were searched. On a layer those were up to three sorts at what is left of the surface, and one attack on the inhibitor.", "known_errors": "Such calculations failed our test of whether they predict a measured selectivity. A kinetic rule, which we fixed beforehand, turned their energies into a call of growth on one surface, on the other, or with no selectivity. It was right for 22 of 50 published cases (44%), where always saying “no selectivity” is right for 25. Of the 25 selective cases it got 6 and had 3 backwards, and it called 9 of the other 25 selective. Where all the functionals agreed it was right for 19 of 38. On 24 further cases it got 11, as does that same guess. This tests the slabs, the energies and that rule together, and says nothing of any one energy's accuracy. The simpler comparisons of rates that are given here weren't tested themselves, and neither they nor the methods' agreement should be read as a forecast of whether or where a film grows. Each surface is one small, ideal patch, which is taken to stay as it is. A rate is that of the most reactive site that was found, however scarce, so a face with few such sites can seem as reactive as one with many. Steps, grain boundaries, dirt, later reactions, the precursor's decomposition in the gas and the growth of nuclei are left out, so a ratio of first steps' rates isn't a film's selectivity. This method's transition states missed our check against measurements: r²SCAN+rVV10 put 18 of 19, mostly of small molecules on silicon and metals, lower against the gas than experiments do, and was off by 0.38 eV on average (76% of their mean size, or 3.7 decades in a rate at 250 °C), and rev-vdW-DF2 by 0.30 eV (59%). A second check judged r²SCAN+rVV10's mean errors by pass marks that we fixed beforehand. Its measurements are mostly of small molecules, and its desorptions mostly of weakly bound ones, near 200 K. The 55 free-energy barriers to desorption from metals were 22% off, mostly too high, which passes, but is no better than guessing one value for all (rev-vdW-DF2 was 30% off, mostly too low, and misses). Without Au and Ag r²SCAN+rVV10's error is 32%, which would miss. The 31 on bare oxides and graphite were 18% off, which passes (rev-vdW-DF2 was 29% off, and misses). The 20 prefactors of desorption were 1.5 decades off, mostly too high, which only just passes, but is no better than guessing one value for all. The 16 free-energy barriers to a first reaction on metals were 26% off, mostly too low, which misses (rev-vdW-DF2 was 26% off, mostly too low, and misses). The 14 free-energy barriers to a layer's decomposition on metals were 51% off, mostly too high, which misses, and is no better than guessing one value for all (rev-vdW-DF2 was 50% off, and misses). The worst was four times too high, in a perfect layer that left its fragments no free site, and 3 more layers gave no value. The 10 chances that a precursor reacts at a collision were 4.2 decades off, too high in 8, which misses, and is no better than guessing one value for all (rev-vdW-DF2 was 4.0 decades off, too high in 8, and misses). About half of those references are our estimates from the dose that saturates a face, whereas the calculation is for its best site. The 12 chances that H₂ or CH₄ reacts at a collision with a metal were 1.6 decades off, too high in 12, which passes (rev-vdW-DF2 was 1.0 decades off, too high in 10, and passes). The 43 full layers' densities were 27% off, which misses. On metals the outcome was right for 42 of 43 molecules that react on heating, and 18 of 27 that leave whole, which misses. Another 5 of its slowest cases hadn't ended. No rate was checked for a precursor of Mo, Ru or Hf, on a native oxide, or for any precursor on a layer. The Si₃N₄ slab isn't in its lowest form. The values here count from the slab as it was prepared, unless they say otherwise.", "definitions": "Energies are electronic ones, in eV, with no zero-point term. A binding energy, a top and a reaction energy count from the surface and the molecule apart, and are negative where they lie lower. A reaction's top is its highest saddle, or what stands in for one, and its products may lie higher still. Its barrier is that top above the whole molecule's bound state, as it's given. No barrier was searched between that state and the gas or a path's start, so the desorption barrier is taken as the binding's size. A reaction's values are those of the site where its path was followed, and its product may lie lower at another. A table of the fastest reaction's rates takes each method's own fastest at each temperature. But on a layer each reaction's way in from the gas was followed too, and gives the top where it's the harder step. A layer's loss counts from the intact layer, with any co-reactant apart. It's that of one of the better-held molecules, so a weaker one may go sooner, and the last ones later. A method that has no value for it is given r²SCAN+rVV10's in the fates. Those and the uptakes are a freshly dosed layer's, before any co-reactant. A star marks what is bound to the surface, and ·H a molecule or ligand that has taken up a hydrogen.", "rates": {"about": "Rates are by transition-state theory, from each named method's energies on r²SCAN+rVV10's structures, with a value for each temperature. The spread is the range of the methods' logarithms. rev-vdW-DF2 and optB88-vdW are close kin, so their agreement shows little. Gases are ideal, with their translation, rigid rotation, symmetry number and spin. Calculated vibrations are r²SCAN+rVV10's harmonic ones, of the whole molecule and of the surface's light atoms that it engages. A small imaginary one counts as real, and any under 50 cm⁻¹ is raised to that. Estimated vibrations come from a rule of ours, which turns a gas's rigid motions into soft vibrations and is fitted to calculated ones, so their prefactors are only typical ones. On 919 calculated states, most of them outside that fit, it misses the free energy's thermal part by 12% on average (about 13-fold in a rate at 280 °C), and by far more with bulky ligands, so it's shifted to match a like calculated state where there is one. For a bulky precursor that is bonded or reacting on an insulator's layer, that shift instead comes from fits of ours to how tightly its structure is held, made on about 4,000 calculated states. With each face left out in turn, they miss those states' thermal part by 5% on average (about threefold in a rate at 250 °C). They're less sure in the most crowded states, and at a top that is no saddle. On a conductor's layer the same fits are used, and are less sure, since they were made on insulators. They're corrected there by half of their mean miss on the clean face, for that precursor or else for others. Every site is taken to cover 0.2 nm², to match the calculated one, to ignore its neighbours and to trap each molecule that strikes it while it's empty. Desorption follows from that by detailed balance. “At once” marks a constant over kT/h, about 10¹³ s⁻¹, where this theory fails and no spread is given. A reaction's rate is how fast an unreacted site is converted for good, if that were its only reaction. A product can fall back until its by-product leaves, or until a further step uses it up, which is assumed to take a second. Only the time that a site spends unreacted is counted, so a rate can exceed that step's. A reaction with no barrier, whose product lies below the bound molecule, is taken straight from the gas, with no wait as that molecule, so its rate is an upper limit. A layer's group that leaves as a molecule counts as lost only once it's in the gas. An H atom that splits off an arriving molecule on a metal is assumed not to return. The rate includes the wait for a molecule, so it can't exceed the collisions, and methods that all reach that limit may still differ on the barrier. Tunnelling, other conformers and a weakly bound molecule's free gliding are left out, so the spread isn't the whole error. These are single steps on an ideal face, and not rates of growth.", "celsius": [150, 250, 350], "pressures_Pa": {"precursor": 10, "inhibitor": 100, "co-reactant": 100}}, "surfaces": {"W(110)": {"is": "bare W(110)", "work_function_eV": {"r²SCAN+rVV10": 4.99}}, "Si₃N₄": {"is": "amorphous Si₃N₄ with 4.3 NH₂ and 4.3 NH per nm²", "note": "This is one patch of 1.2 nm² of one glass, whose sites differ from each other and from other patches'. Its top has tetrahedra that share an edge, which may be unusually reactive.", "slab's_band_edges_from_the_vacuum_eV": {"r²SCAN+rVV10": {"highest_filled": -4.53, "lowest_empty": -0.76}, "HSE06-D3(BJ)": {"highest_filled": -5.15, "lowest_empty": -0.75}}}}, "precursor_on_the_clean_surfaces": {"W(110)": {"cell": "1.13 nm², 64 atoms before the gas, 3×3 k-points and 540 eV", "doubts": ["Some of these results are doubtful; see the notes after them."], "whole_molecule": {"held_by": "8 bonds between its C and the face's W, 4 bonds between its Mo and the face's W and 4 bonds between its O and the face's W", "shortest_distances_Å": {"its C to the face's W": 2.01, "its Mo to the face's W": 2.74, "its O to the face's W": 2.05}, "its_most_stretched_bond": "Mo–C, by 27%", "bader_charge_of_the_bound_molecule_e": -3.26, "binding_energy_eV": {"r²SCAN+rVV10": -5.52, "rev-vdW-DF2": -4.76, "optB88-vdW": -4.43, "spread": "1.09 eV (20%)"}, "vibrations": "calculated", "desorption": {"log10_prefactor_per_second_at_250_C": 19.9, "log10_rate_constant_per_second": {"r²SCAN+rVV10": [-46.4, -33.7, -25.1], "rev-vdW-DF2": [-37.3, -26.3, -18.9], "optB88-vdW": [-33.3, -23.1, -16.2], "spread": [13.1, 10.6, 8.9]}}}, "fastest_reaction_by_r²SCAN+rVV10_at_250_C": {"equation": "Mo(CO)₆ → Mo(CO)₅* + CO*", "doubts": ["Some of these results are doubtful; see the notes after them."], "sort": "scission of its Mo–CO bond", "lengths_at_its_top_Å": {"Mo–C, parting": 2.58}, "bader_charge_of_the_gas's_atoms_at_its_end_e": -3.26, "barrier_eV": "Its top lies below the bound state that is given.", "top_eV": {"r²SCAN+rVV10": -5.6, "rev-vdW-DF2": -4.84, "optB88-vdW": -4.5, "spread": "1.10 eV (20%)"}, "reaction_energy_eV": {"r²SCAN+rVV10": -6.22, "rev-vdW-DF2": -5.41, "optB88-vdW": -5.06, "spread": "1.16 eV (19%)"}, "vibrations": "calculated and estimated", "notes_on_the_results": {"doubts": ["A constrained structure stands in for its transition state, so its rate is rough.", "Its reaction energy is that of a lower form of the product, to which no way was calculated."]}}, "log10_rate_of_the_fastest_reaction_per_site_per_second": {"r²SCAN+rVV10": [4.2, 4.2, 4.1], "rev-vdW-DF2": [4.2, 4.1, 4.1], "optB88-vdW": [4.2, 4.1, 4.1], "spread": [0.0, 0.1, 0.0]}, "notes_on_the_results": {"doubts": ["The bound molecule has a bond far longer than in the gas (Mo–C, by 27%), so it's only loosely called whole."]}}, "Si₃N₄": {"cell": "1.16 nm², 105 atoms before the gas, 1×1 k-points and 540 eV", "whole_molecule": {"held_by": "1 hydrogen bond between its O and the face's H", "shortest_distances_Å": {"its O to the face's H": 2.25}, "bader_charge_of_the_bound_molecule_e": -0.04, "binding_energy_eV": {"r²SCAN+rVV10": -0.55, "rev-vdW-DF2": -0.41, "optB88-vdW": -0.62, "HSE06-D3(BJ)": -0.67, "ωB97M-V": -0.6, "spread": "0.26 eV (47%)"}, "vibrations": "calculated", "desorption": {"log10_prefactor_per_second_at_250_C": 16.8, "log10_rate_constant_per_second": {"r²SCAN+rVV10": [11.6, 12.6, "at once"], "rev-vdW-DF2": ["at once", "at once", "at once"], "optB88-vdW": [10.7, 11.9, 12.7], "HSE06-D3(BJ)": [10.1, 11.4, 12.3], "ωB97M-V": [10.9, 12.1, 12.8]}}}, "fastest_reaction_by_r²SCAN+rVV10_at_250_C": {"equation": "Mo(CO)₆ → Mo(CO)₅* + CO", "sort": "loss of its CO to the gas", "lengths_at_its_top_Å": {"Mo–C, parting": 2.66, "Mo–N, forming": 2.89}, "barrier_eV": {"r²SCAN+rVV10": 1.09, "rev-vdW-DF2": 1.07, "optB88-vdW": 1.05, "HSE06-D3(BJ)": 1.16, "ωB97M-V": 1.17, "spread": "0.12 eV (11%)"}, "top_eV": {"r²SCAN+rVV10": 0.54, "rev-vdW-DF2": 0.66, "optB88-vdW": 0.43, "HSE06-D3(BJ)": 0.49, "ωB97M-V": 0.57, "spread": "0.23 eV (43%)"}, "reaction_energy_with_the_by_product_in_the_gas_eV": {"r²SCAN+rVV10": -0.04, "rev-vdW-DF2": 0.04, "optB88-vdW": -0.15, "HSE06-D3(BJ)": -0.2, "ωB97M-V": -0.19, "spread": "0.24 eV"}, "desorption_barrier_of_the_by_product_eV": {"r²SCAN+rVV10": 0.32, "rev-vdW-DF2": 0.29, "optB88-vdW": 0.37, "HSE06-D3(BJ)": 0.35, "ωB97M-V": 0.32, "spread": "0.08 eV (25%)"}, "vibrations": "calculated", "log10_prefactor_per_second_at_250_C": 12.6}, "log10_rate_of_the_fastest_reaction_per_site_per_second": {"r²SCAN+rVV10": [-7.6, -6.2, -5.2], "rev-vdW-DF2": [-9.0, -7.4, -6.2], "optB88-vdW": [-6.2, -5.1, -4.3], "HSE06-D3(BJ)": [-6.9, -5.7, -4.8], "ωB97M-V": [-7.9, -6.4, -5.4], "spread": [2.8, 2.3, 1.9]}, "other_reactions": [{"equation": "Mo(CO)₆ → MoC₆O₆(NH₂)*, with what it took from the face in brackets", "doubts": ["Some of these results are doubtful; see the notes after them."], "r²SCAN+rVV10": {"reaction_energy_eV": -0.6}, "notes_on_the_results": {"doubts": ["Its reaction energy is that of a lower form of the product, to which no way was calculated."]}}]}}, "inhibitor_on_the_clean_surfaces": {"W(110)": {"cell": "1.13 nm², 64 atoms before the gas, 3×3 k-points and 540 eV", "doubts": ["Some of these results are doubtful; see the notes after them."], "whole_molecule": {"held_by": "1 bond between its O and the face's W", "shortest_distances_Å": {"its O to the face's W": 2.15}, "its_most_stretched_bond": "O–H, by 7%", "bader_charge_of_the_bound_molecule_e": -0.16, "binding_energy_eV": {"r²SCAN+rVV10": -1.2, "rev-vdW-DF2": -1.01, "optB88-vdW": -1.05, "spread": "0.19 eV (16%)"}, "vibrations": "calculated", "desorption": {"log10_prefactor_per_second_at_250_C": 17.2, "log10_rate_constant_per_second": {"r²SCAN+rVV10": [3.2, 5.9, 7.7], "rev-vdW-DF2": [5.5, 7.7, 9.2], "optB88-vdW": [5.0, 7.3, 8.9], "spread": [2.3, 1.8, 1.5]}}}, "fastest_reaction_by_r²SCAN+rVV10_at_250_C": {"equation": "MeSO₃H → O₃SMe* + H*, by O–H scission", "doubts": ["Some of these results are doubtful; see the notes after them."], "sort": "scission of its O–H bond", "bader_charge_of_the_gas's_atoms_at_its_end_e": -1.26, "vibrations": "calculated", "notes_on_the_results": {"doubts": ["No barrier was found on the path to its product, so its rate is an upper limit.", "Its reaction energy is that of a lower form of the product, to which no way was calculated."]}}, "log10_rate_of_the_fastest_reaction_per_site_per_second": {"r²SCAN+rVV10": [5.4, 5.4, 5.3], "rev-vdW-DF2": [5.4, 5.4, 5.3], "optB88-vdW": [5.4, 5.4, 5.3], "spread": [0.0, 0.0, 0.0]}, "other_reactions": [{"equation": "MeSO₃H → CH₃O₃S* + H*, by C–H scission", "doubts": ["Some of these results are doubtful; see the notes after them."], "notes_on_the_results": {"doubts": ["Another proposed path, which might be lower, came to nothing in DFT.", "Its reaction energy is that of a lower form of the product, to which no way was calculated."]}}], "notes_on_the_results": {"doubts": ["The search for poses also met a reacted state (MeSO₃H → CH₃SO₃* + H*) at about -3.5 eV in r²SCAN+rVV10, below the bound molecule and every product on the surface that is given. No path to it is given, so the molecule may be held more firmly than these values and rates suggest."]}}, "Si₃N₄": {"cell": "1.16 nm², 105 atoms before the gas, 1×1 k-points and 540 eV", "doubts": ["Some of these results are doubtful; see the notes after them."], "whole_molecule": {"held_by": "1 hydrogen bond between its H and the face's N and 2 hydrogen bonds between its O and the face's H", "shortest_distances_Å": {"its H to the face's N": 1.52, "its O to the face's H": 2.1}, "its_most_stretched_bond": "O–H, by 11%", "bader_charge_of_the_bound_molecule_e": -0.13, "binding_energy_eV": {"r²SCAN+rVV10": -1.1, "rev-vdW-DF2": -1.0, "optB88-vdW": -1.09, "HSE06-D3(BJ)": -1.17, "ωB97M-V": -1.03, "spread": "0.17 eV (15%)"}, "vibrations": "calculated", "desorption": {"log10_prefactor_per_second_at_250_C": 17.5, "log10_rate_constant_per_second": {"r²SCAN+rVV10": [4.9, 7.3, 9.0], "rev-vdW-DF2": [6.1, 8.3, 9.8], "optB88-vdW": [5.0, 7.4, 9.0], "HSE06-D3(BJ)": [4.1, 6.7, 8.4], "ωB97M-V": [5.7, 8.0, 9.5], "spread": [2.0, 1.6, 1.4]}}}, "fastest_reaction_by_r²SCAN+rVV10_at_250_C": {"equation": "NH₂* + MeSO₃H → O₃SMe* + NH₃", "sort": "condensation of its O–H with the face's N–H group", "lengths_at_its_top_Å": {"O–H, parting": 5.25, "H–N, forming": 1.02, "Si–O, forming": 1.71}, "barrier_eV": {"r²SCAN+rVV10": 0.49, "rev-vdW-DF2": 0.47, "optB88-vdW": 0.44, "HSE06-D3(BJ)": 0.53, "ωB97M-V": 0.38, "spread": "0.15 eV (31%)"}, "top_eV": {"r²SCAN+rVV10": -0.61, "rev-vdW-DF2": -0.52, "optB88-vdW": -0.65, "HSE06-D3(BJ)": -0.64, "ωB97M-V": -0.65, "spread": "0.13 eV (21%)"}, "reaction_energy_with_the_by_product_in_the_gas_eV": {"r²SCAN+rVV10": -1.02, "rev-vdW-DF2": -0.96, "optB88-vdW": -1.06, "HSE06-D3(BJ)": -1.08, "ωB97M-V": -1.06, "spread": "0.12 eV (12%)"}, "desorption_barrier_of_the_by_product_eV": {"r²SCAN+rVV10": 0.35, "rev-vdW-DF2": 0.32, "optB88-vdW": 0.38, "HSE06-D3(BJ)": 0.35, "ωB97M-V": 0.35, "spread": "0.06 eV (17%)"}, "vibrations": "calculated", "log10_prefactor_per_second_at_250_C": 12.3}, "log10_rate_of_the_fastest_reaction_per_site_per_second": {"r²SCAN+rVV10": [5.4, 4.6, 4.0], "rev-vdW-DF2": [5.4, 3.9, 3.2], "optB88-vdW": [5.4, 4.9, 4.2], "HSE06-D3(BJ)": [5.4, 5.1, 4.2], "ωB97M-V": [5.4, 4.9, 4.2], "spread": [0.0, 1.2, 1.0]}, "other_reactions": [{"equation": "MeSO₃H → CH₃SO₃* + H*", "notes_on_the_results": {"doubts": ["No barrier was found.", "At 250 °C its product mostly falls back."]}}, {"equation": "MeSO₃H → O₃SMe* + H*, by O–H scission, opening one of the face's Si–N bonds", "doubts": ["Some of these results are doubtful; see the notes after them."], "notes_on_the_results": {"doubts": ["At 250 °C its product mostly falls back.", "One of its bonds parts where no saddle was located, so its saddle is that of another stage."]}}], "notes_on_the_results": {"doubts": ["One of its paths starts from a minimum at about -1.6 eV in r²SCAN+rVV10, which lies below the bound molecule but wasn't counted as whole. A molecule that settles there is held more firmly, and may face higher barriers, than is given."]}}}, "inhibitor_layers": {"W(110)": {"form": "a layer of CH₃SO₃ from MeSO₃H, held by O–W bonds (MeSO₃H → CH₃SO₃* + ½ H₂)", "molecules_in_the_cell": 9, "molecules_per_nm2": 6.1, "height_Å": 5.0, "bonds_to_the_face": {"O–W": {"for_each_molecule": 2.3, "mean_Å": 2.17}, "S–W": {"for_each_molecule": 0.2, "mean_Å": 3.0}}, "share_of_the_face_hidden_from_above": 0.99, "widest_opening_from_above_Å": 0.4, "widest_opening_with_one_missing_Å": 0.6, "energy_of_adding_the_first_eV": {"r²SCAN+rVV10": -2.68, "rev-vdW-DF2": -2.42, "optB88-vdW": -2.52, "spread": "0.26 eV (10%)"}, "loss_by_heat": {"equation": "CH₃O₃S* → CH₃O₂S* + O*", "doubts": ["An acid's layer on a metal may also decompose by C–H scission, which wasn't searched, and so may go far sooner than this.", "Some of these results are doubtful; see the notes after them."], "top_eV": {"r²SCAN+rVV10": 1.52, "rev-vdW-DF2": 1.17, "optB88-vdW": 1.14, "spread": "0.38 eV (25%)"}, "reaction_energy_eV": {"r²SCAN+rVV10": -0.95, "rev-vdW-DF2": -1.01, "optB88-vdW": -0.98, "spread": "0.06 eV (6%)"}, "vibrations": "calculated and estimated", "log10_rate_of_crossing_its_top_per_molecule_per_second": {"r²SCAN+rVV10": [-4.0, -0.7, 1.6], "rev-vdW-DF2": [0.1, 2.7, 4.5], "optB88-vdW": [0.5, 3.0, 4.7], "spread": [4.5, 3.7, 3.1]}, "notes_on_the_results": {"doubts": ["In CH₃O₃S* → CH₃O₂S* + O* nothing was followed to the gas. Its products lie where the path ended, which may be far above their lowest places. So the molecule may decompose nearly as fast as it crosses that top."]}}, "loss_by_H₂": {"equation": "CH₃O₃S* + H₂ → MeSO₃H + H*", "doubts": ["Some of these results are doubtful; see the notes after them."], "top_eV": {"r²SCAN+rVV10": 1.01, "rev-vdW-DF2": 1.0, "optB88-vdW": 1.05, "spread": "0.05 eV (5%)"}, "reaction_energy_with_the_by_product_in_the_gas_eV": {"r²SCAN+rVV10": 1.38, "rev-vdW-DF2": 1.09, "optB88-vdW": 1.34, "spread": "0.29 eV (21%)"}, "vibrations": "calculated", "log10_rate_per_molecule_per_second": {"r²SCAN+rVV10": [-8.5, -6.1, -4.4], "rev-vdW-DF2": [-8.4, -6.0, -4.3], "optB88-vdW": [-9.0, -6.5, -4.7], "spread": [0.6, 0.5, 0.4]}, "notes_on_the_results": {"doubts": ["A stretch of its way has no located saddle, and a higher one may lie there.", "The layer is crowded, in that its weakest molecule gains 2.0 eV less than a lone one in r²SCAN+rVV10. Any one molecule's loss can relieve that, so a fast loss may only thin the layer."]}}}, "Si₃N₄": {"form": "a layer of CH₃SO₃ from MeSO₃H, held by O–Si bonds, in place of some of the face's NH₂ (MeSO₃H + NH₂* → CH₃SO₃* + NH₃)", "molecules_in_the_cell": 4, "molecules_per_nm2": 3.4, "height_Å": 2.9, "bonds_to_the_face": {"O–Si": {"for_each_molecule": 1.0, "mean_Å": 1.69}}, "hydrogen_bonds": {"the face's N–H to its O": {"for_each_molecule": 0.8, "mean_Å": 2.13}}, "share_of_the_face_hidden_from_above": 0.76, "widest_opening_from_above_Å": 2.8, "widest_opening_with_one_missing_Å": 4.8, "face's_protons_left_in_the_cell": {"N–H": 7}, "energy_of_adding_the_first_eV": {"r²SCAN+rVV10": -1.12, "rev-vdW-DF2": -1.02, "optB88-vdW": -1.16, "HSE06-D3(BJ)": -1.19, "ωB97M-V": -1.2, "spread": "0.18 eV (16%)"}, "loss_by_heat": {"equation": "CH₃O₃S* + H* → MeSO₃H", "doubts": ["Some of these results are doubtful; see the notes after them."], "top_eV": {"r²SCAN+rVV10": 3.26, "rev-vdW-DF2": 3.01, "optB88-vdW": 3.03, "HSE06-D3(BJ)": 3.3, "ωB97M-V": 3.28, "spread": "0.29 eV (9%)"}, "note": "In r²SCAN+rVV10 its top is crossed far faster than this, and the rate is set by the escape of what leaves.", "reaction_energy_with_the_by_product_adsorbed_eV": {"r²SCAN+rVV10": 3.18, "rev-vdW-DF2": 2.95, "optB88-vdW": 2.98, "HSE06-D3(BJ)": 3.22, "ωB97M-V": 3.24, "spread": "0.29 eV (9%)"}, "reaction_energy_with_the_by_product_in_the_gas_eV": {"r²SCAN+rVV10": 4.32, "rev-vdW-DF2": 4.01, "optB88-vdW": 4.24, "HSE06-D3(BJ)": 4.44, "ωB97M-V": 4.44, "spread": "0.43 eV (10%)"}, "vibrations": "calculated", "log10_rate_per_molecule_per_second": {"r²SCAN+rVV10": [-32.0, -22.4, -15.9], "rev-vdW-DF2": [-28.3, -19.4, -13.4], "optB88-vdW": [-31.0, -21.6, -15.2], "HSE06-D3(BJ)": [-33.5, -23.6, -16.9], "ωB97M-V": [-33.4, -23.5, -16.8], "spread": [5.2, 4.2, 3.5]}, "notes_on_the_results": {"doubts": ["Another proposed path, which might be lower, came to nothing in DFT.", "The layer is crowded, in that its weakest molecule gains 0.3 eV less than a lone one in r²SCAN+rVV10. Any one molecule's loss can relieve that, so a fast loss may only thin the layer."]}}, "loss_by_H₂": {"equation": "CH₃O₃S* + H₂ → MeSO₃H + H*", "doubts": ["Some of these results are doubtful; see the notes after them."], "top_eV": {"r²SCAN+rVV10": 2.05, "rev-vdW-DF2": 2.04, "optB88-vdW": 2.14, "HSE06-D3(BJ)": 2.01, "ωB97M-V": 2.23, "spread": "0.22 eV (11%)"}, "reaction_energy_with_the_by_product_in_the_gas_eV": {"r²SCAN+rVV10": 1.62, "rev-vdW-DF2": 1.49, "optB88-vdW": 1.71, "HSE06-D3(BJ)": 1.61, "ωB97M-V": 1.69, "spread": "0.22 eV (14%)"}, "vibrations": "calculated", "log10_rate_per_molecule_per_second": {"r²SCAN+rVV10": [-22.1, -17.3, -14.1], "rev-vdW-DF2": [-22.0, -17.2, -14.0], "optB88-vdW": [-23.2, -18.2, -14.8], "HSE06-D3(BJ)": [-21.6, -16.9, -13.7], "ωB97M-V": [-24.2, -19.0, -15.5], "spread": [2.6, 2.1, 1.8]}, "notes_on_the_results": {"doubts": ["The layer is crowded, in that its weakest molecule gains 0.3 eV less than a lone one in r²SCAN+rVV10. Any one molecule's loss can relieve that, so a fast loss may only thin the layer."]}}}}, "precursor_on_a_full_layer": {"W(110)": {"note": "These take the layer as given, though r²SCAN+rVV10 doesn't show it to stay at 350 °C.", "cell": "1.48 nm², with 156 atoms in the slab and its layer, 2×2 k-points and a cutoff of 540 eV", "whole_molecule": {"held_by": "no bond or hydrogen bond, going by distances", "shortest_distances_Å": {"its O to an inhibitor's H": 2.61}, "height_of_its_Mo_above_the_undisturbed_layer's_highest_heavy_atom_Å": 3.9, "bader_charge_of_the_bound_molecule_e": -0.06, "binding_energy_eV": {"r²SCAN+rVV10": -0.37, "rev-vdW-DF2": -0.29, "optB88-vdW": -0.47, "spread": "0.18 eV (49%)"}, "vibrations": "estimated", "desorption": {"log10_rate_constant_per_second": {"r²SCAN+rVV10": ["at once", "at once", "at once"], "rev-vdW-DF2": ["at once", "at once", "at once"], "optB88-vdW": [12.1, 13.0, "at once"]}}}, "fastest_reaction_by_r²SCAN+rVV10_at_250_C": {"equation": "[CH₃O₃S]* + Mo(CO)₆ → [CH₃O₃S]Mo(CO)₅* + CO, where the inhibitor's group is in square brackets", "sort": "an attack at a lone pair of the inhibitor's O", "lengths_at_its_top_Å": {"Mo–C, parting": 3.28, "Mo–O, forming": 3.23}, "barrier_eV": {"r²SCAN+rVV10": 1.25, "rev-vdW-DF2": 1.31, "optB88-vdW": 1.2, "spread": "0.11 eV (9%)"}, "reaction_energy_with_the_by_product_in_the_gas_eV": {"r²SCAN+rVV10": 0.62, "rev-vdW-DF2": 0.76, "optB88-vdW": 0.52, "spread": "0.24 eV (39%)"}, "desorption_barrier_of_the_by_product_eV": {"r²SCAN+rVV10": 0.17, "rev-vdW-DF2": 0.15, "optB88-vdW": 0.22, "spread": "0.07 eV (41%)"}, "vibrations": "estimated", "log10_prefactor_per_second_at_250_C": 12.2}, "log10_rate_of_the_fastest_reaction_per_site_per_second": {"r²SCAN+rVV10": [-10.7, -8.7, -7.4], "rev-vdW-DF2": [-12.3, -10.1, -8.5], "optB88-vdW": [-8.9, -7.3, -6.2], "spread": [3.4, 2.8, 2.3]}}, "Si₃N₄": {"cell": "1.16 nm², with 125 atoms in the slab and its layer, 1×1 k-points and a cutoff of 540 eV", "not_searched": ["The products of loss of its CO to the gas didn't keep their bonds as DFT relaxed them."], "whole_molecule": {"held_by": "no bond or hydrogen bond, going by distances", "shortest_distances_Å": {"its O to the face's H": 2.31}, "height_of_its_Mo_above_the_undisturbed_layer's_highest_heavy_atom_Å": 2.0, "bader_charge_of_the_bound_molecule_e": -0.02, "binding_energy_eV": {"r²SCAN+rVV10": -0.67, "rev-vdW-DF2": -0.52, "optB88-vdW": -0.79, "HSE06-D3(BJ)": -0.71, "ωB97M-V": -0.73, "spread": "0.27 eV (40%)"}, "vibrations": "estimated", "desorption": {"log10_prefactor_per_second_at_250_C": 16.4, "log10_rate_constant_per_second": {"r²SCAN+rVV10": [9.8, 11.1, 11.9], "rev-vdW-DF2": [11.5, 12.5, 13.1], "optB88-vdW": [8.3, 9.9, 10.9], "HSE06-D3(BJ)": [9.3, 10.7, 11.6], "ωB97M-V": [9.0, 10.5, 11.4], "spread": [3.2, 2.6, 2.2]}}}, "fastest_reaction_by_r²SCAN+rVV10_at_250_C": {"equation": "[CH₃O₃S]* + Mo(CO)₆ → [CH₃O₃S]Mo(CO)₅* + CO, where the inhibitor's group is in square brackets", "doubts": ["Its by-product was started where a simple model of dispersion holds it well, so it may bind more strongly elsewhere on the surface."], "sort": "an attack at a lone pair of the inhibitor's O", "lengths_at_its_top_Å": {"Mo–C, parting": 2.99, "Mo–O, forming": 2.75}, "barrier_eV": {"r²SCAN+rVV10": 1.38, "rev-vdW-DF2": 1.35, "optB88-vdW": 1.28, "HSE06-D3(BJ)": 1.35, "ωB97M-V": 1.3, "spread": "0.10 eV (7%)"}, "reaction_energy_with_the_by_product_in_the_gas_eV": {"r²SCAN+rVV10": 0.49, "rev-vdW-DF2": 0.6, "optB88-vdW": 0.32, "HSE06-D3(BJ)": 0.41, "ωB97M-V": 0.32, "spread": "0.28 eV (57%)"}, "desorption_barrier_of_the_by_product_eV": {"r²SCAN+rVV10": 0.18, "rev-vdW-DF2": 0.16, "optB88-vdW": 0.22, "HSE06-D3(BJ)": 0.19, "ωB97M-V": 0.18, "spread": "0.06 eV (33%)"}, "vibrations": "calculated and estimated", "log10_prefactor_per_second_at_250_C": 12.9}, "log10_rate_of_the_fastest_reaction_per_site_per_second": {"r²SCAN+rVV10": [-9.0, -7.2, -6.0], "rev-vdW-DF2": [-10.4, -8.3, -6.9], "optB88-vdW": [-6.3, -5.0, -4.1], "HSE06-D3(BJ)": [-8.1, -6.5, -5.4], "ωB97M-V": [-7.2, -5.8, -4.8], "spread": [4.1, 3.3, 2.8]}, "other_reactions": [{"equation": "Mo(CO)₆ → MoC₆O₆(NH₂)*, with what it took from the face in brackets", "doubts": ["Some of these results are doubtful; see the notes after them."], "r²SCAN+rVV10": {"reaction_energy_eV": 0.19}, "notes_on_the_results": {"doubts": ["Its saddle wasn't followed down to the reactants and the products.", "Other bonds changed too, or an inhibitor was pushed up, and the energies include that."]}}]}}, "precursor_on_a_layer_with_one_molecule_missing": {"W(110)": {"note": "These take the layer as given, though r²SCAN+rVV10 doesn't show it to stay at 350 °C.", "cell": "1.48 nm², with 148 atoms in the slab and its layer, 2×2 k-points and a cutoff of 540 eV", "not_searched": ["The products of scission of its Mo–CO bond didn't keep their bonds as DFT relaxed them."], "whole_molecule": {"held_by": "no bond or hydrogen bond, going by distances", "shortest_distances_Å": {"its O to an inhibitor's H": 2.36}, "height_of_its_Mo_above_the_undisturbed_layer's_highest_heavy_atom_Å": 3.3, "bader_charge_of_the_bound_molecule_e": -0.16, "binding_energy_eV": {"r²SCAN+rVV10": -0.41, "rev-vdW-DF2": -0.31, "optB88-vdW": -0.53, "spread": "0.22 eV (54%)"}, "vibrations": "estimated", "desorption": {"log10_rate_constant_per_second": {"r²SCAN+rVV10": [12.9, "at once", "at once"], "rev-vdW-DF2": ["at once", "at once", "at once"], "optB88-vdW": [11.4, 12.4, 13.0]}}}, "fastest_reaction_by_r²SCAN+rVV10_at_250_C": {"equation": "[CH₃O₃S]* + Mo(CO)₆ → [CH₃O₃S]Mo(CO)₅* + CO, where the inhibitor's group is in square brackets", "sort": "an attack at a lone pair of the inhibitor's O", "lengths_at_its_top_Å": {"Mo–C, parting": 3.02, "Mo–O, forming": 2.93}, "barrier_eV": {"r²SCAN+rVV10": 1.35, "rev-vdW-DF2": 1.39, "optB88-vdW": 1.36, "spread": "0.04 eV (3%)"}, "top_eV": {"r²SCAN+rVV10": 0.94, "rev-vdW-DF2": 1.08, "optB88-vdW": 0.83, "spread": "0.25 eV (27%)"}, "reaction_energy_with_the_by_product_in_the_gas_eV": {"r²SCAN+rVV10": 0.26, "rev-vdW-DF2": 0.41, "optB88-vdW": 0.19, "spread": "0.22 eV (85%)"}, "desorption_barrier_of_the_by_product_eV": {"r²SCAN+rVV10": 0.2, "rev-vdW-DF2": 0.17, "optB88-vdW": 0.25, "spread": "0.08 eV (40%)"}, "vibrations": "estimated", "log10_prefactor_per_second_at_250_C": 11.9}, "log10_rate_of_the_fastest_reaction_per_site_per_second": {"r²SCAN+rVV10": [-11.7, -9.6, -8.1], "rev-vdW-DF2": [-13.4, -11.0, -9.3], "optB88-vdW": [-10.4, -8.6, -7.3], "spread": [3.0, 2.4, 2.0]}, "notes_on_the_results": {"doubts": ["The search met a form of the layer that lies 0.32 eV below the one that it was given, and its energies count from that."]}}, "Si₃N₄": {"cell": "1.16 nm², with 120 atoms in the slab and its layer, 1×1 k-points and a cutoff of 540 eV", "whole_molecule": {"held_by": "hydrogen bonding of its O to the face's H", "shortest_distances_Å": {"its O to the face's H": 2.28}, "height_of_its_Mo_above_the_undisturbed_layer's_highest_heavy_atom_Å": 1.4, "bader_charge_of_the_bound_molecule_e": -0.02, "binding_energy_eV": {"r²SCAN+rVV10": -0.7, "rev-vdW-DF2": -0.58, "optB88-vdW": -0.86, "HSE06-D3(BJ)": -0.77, "ωB97M-V": -0.76, "spread": "0.28 eV (40%)"}, "vibrations": "estimated", "desorption": {"log10_prefactor_per_second_at_250_C": 16.4, "log10_rate_constant_per_second": {"r²SCAN+rVV10": [9.5, 10.8, 11.7], "rev-vdW-DF2": [10.8, 11.9, 12.6], "optB88-vdW": [7.5, 9.2, 10.3], "HSE06-D3(BJ)": [8.5, 10.1, 11.1], "ωB97M-V": [8.7, 10.2, 11.2], "spread": [3.3, 2.7, 2.3]}}}, "fastest_reaction_by_r²SCAN+rVV10_at_250_C": {"equation": "Mo(CO)₆ → Mo(CO)₅* + CO", "sort": "loss of its CO to the gas", "lengths_at_its_top_Å": {"Mo–C, parting": 2.92, "Mo–N, forming": 3.16}, "barrier_eV": {"r²SCAN+rVV10": 1.51, "rev-vdW-DF2": 1.59, "optB88-vdW": 1.5, "HSE06-D3(BJ)": 1.56, "ωB97M-V": 1.45, "spread": "0.14 eV (9%)"}, "top_eV": {"r²SCAN+rVV10": 0.82, "rev-vdW-DF2": 1.01, "optB88-vdW": 0.64, "HSE06-D3(BJ)": 0.78, "ωB97M-V": 0.69, "spread": "0.37 eV (45%)"}, "reaction_energy_with_the_by_product_in_the_gas_eV": {"r²SCAN+rVV10": 0.5, "rev-vdW-DF2": 0.67, "optB88-vdW": 0.37, "HSE06-D3(BJ)": 0.39, "ωB97M-V": 0.29, "spread": "0.38 eV (76%)"}, "desorption_barrier_of_the_by_product_eV": {"r²SCAN+rVV10": 0.15, "rev-vdW-DF2": 0.11, "optB88-vdW": 0.18, "HSE06-D3(BJ)": 0.15, "ωB97M-V": 0.16, "spread": "0.07 eV (47%)"}, "vibrations": "calculated and estimated", "log10_prefactor_per_second_at_250_C": 12.1}, "log10_rate_of_the_fastest_reaction_per_site_per_second": {"r²SCAN+rVV10": [-11.1, -9.0, -7.6], "rev-vdW-DF2": [-13.3, -10.7, -9.0], "optB88-vdW": [-8.9, -7.3, -6.2], "HSE06-D3(BJ)": [-10.6, -8.7, -7.4], "ωB97M-V": [-9.5, -7.8, -6.6], "spread": [4.4, 3.4, 2.8]}, "other_reactions": [{"equation": "Mo(CO)₆ → MoC₆O₆(NH₂)*, with what it took from the face in brackets", "r²SCAN+rVV10": {"reaction_energy_eV": 0.21}, "notes_on_the_results": {"doubts": ["At 250 °C its product mostly falls back."]}}, {"equation": "[CH₃O₃S]* + Mo(CO)₆ → [CH₃O₃S]Mo(CO)₅* + CO, where the inhibitor's group is in square brackets", "doubts": ["Its by-product was started where a simple model of dispersion holds it well, so it may bind more strongly elsewhere on the surface."], "r²SCAN+rVV10": {"top_eV": 0.91, "reaction_energy_with_the_by_product_in_the_gas_eV": 0.66}}]}}, "comparison": {"about": "These are calculated steps on ideal slabs, and no forecast of whether or where a film grows, even where the methods agree. A rule that we built on such steps called 22 of 50 published cases of selective deposition rightly (44%), where always saying “no selectivity” gets 25. What follows comes from the same states as the rates above. The precursor's uptake is how often an empty site gains it for at least a second. Where the bound molecule stays that long, every collision is assumed to count, less any that a calculated saddle before that state turns back. Otherwise it's the collisions times the chance of its likeliest reaction that leaves its central atom there. It has a range where a product can fall back or carry that atom off, or where the whole molecule, if it ignored its neighbours, would fill most sites but leaves within a second, as the further step that uses that state up takes a second or no time. Where r²SCAN+rVV10 has a by-product leave within that second, its calculated exit is the further step, and gives no range. By our own criterion the inhibitor stays where a lone molecule takes the layer's form within 100 s at 100 Pa, and then can't return to the gas within a second. A form that loses an H to a metal, or an acidic one to a bare metallic nitride's N or a metal's adsorbed O (whose hop to the metal is assumed), stays instead unless it's over 0.2 eV uphill in free energy, with that H adsorbed or gone as H₂ at 0.1 Pa, and always where we lack the H's energy. The layer is then taken to be complete, unless heat removes one of its molecules, or takes one over the top of a scission on a metal (other than a β hydrogen's), within a second, which may only thin it, and the precursor then has no rate. Nor has it where a form that wouldn't last crosses such a top, or loses one of two fragments other than H, sooner than it returns to the gas. Otherwise, where no form stays the surface is taken to be clean, though a few molecules may still break there, and where only another form does, whose layer wasn't calculated, the precursor has no rate. A layer is full by our own cut-off on what a further molecule gains, and a missing molecule's site is as it was before the inhibitor came. Further bonds, cross-links and reactions of a molecule's leftover ligands are left out, and only a few sorts of loss were searched. A form that has given off a by-product is assumed not to return, though on a hydroxylated oxide it might, by taking a neighbouring OH's proton.", "the_inhibitor's_fate": {"W(110)": {"note": "These leave out a possible way of decomposing, which wasn't searched.", "r²SCAN+rVV10": ["stays", "stays", "thins or decomposes"], "rev-vdW-DF2": ["thins or decomposes", "thins or decomposes", "thins or decomposes"], "optB88-vdW": ["thins or decomposes", "thins or decomposes", "thins or decomposes"]}, "Si₃N₄": {"r²SCAN+rVV10": ["stays", "stays", "stays"], "rev-vdW-DF2": ["stays", "stays", "stays"], "optB88-vdW": ["stays", "stays", "stays"], "HSE06-D3(BJ)": ["stays", "stays", "stays"], "ωB97M-V": ["stays", "stays", "stays"]}}, "log10_of_the_precursor's_uptake_on_W(110)_over_that_on_Si₃N₄": {"without the inhibitor": {"r²SCAN+rVV10": [11.8, 10.3, 9.3], "rev-vdW-DF2": [13.2, 11.5, 10.3], "optB88-vdW": [10.4, 9.2, 8.4], "spread": [2.8, 2.3, 1.9]}}, "at_250_C": {"the inhibitor": "By r²SCAN+rVV10, on W(110) the inhibitor stays, and on Si₃N₄ it stays. On W(110) heat breaks up a better-held molecule of the layer in very roughly 10^1 s (CH₃O₃S* → CH₃O₂S* + O*, -1.0 eV), though its fragments may rejoin. What that leaves can differ from the calculated gap. On W(110) the layer may decompose far sooner than calculated, by a scission that wasn't searched. On Si₃N₄ one more molecule would still lower the free energy, by about 0.2 eV, so a real layer may be denser, and may block better. By rev-vdW-DF2 and optB88-vdW, on W(110) it thins or decomposes.", "without the inhibitor": "By r²SCAN+rVV10, on W(110) the precursor binds by 5.5 eV and stays, and is assumed to be taken up at every collision, which is an upper limit, as any barrier on its way in is left out. On W(110) its bound state already has a bond far longer than in the gas, and so is partly reacted. On Si₃N₄ the precursor is taken up by reacting (Mo(CO)₆ → Mo(CO)₅* + CO), at about 10^-6 s⁻¹. Its calculated uptake is at least tenfold faster on W(110) by all 3 methods."}}, "run_times": {"about": "Measured hours of all the calculations that this pair draws on, most of which other records share. A card is a GPU.", "programs": ["dft", "dft", "PET-MAD-S 1.6.0", "dft-python", "simple-dftd3 1.7"], "r²SCAN+rVV10": {"core_hours": 1758.97}, "rev-vdW-DF2": {"core_hours": 263.16}, "optB88-vdW": {"core_hours": 244.81}, "HSE06-D3(BJ)": {"core_hours": 2.2, "card_hours": 0.23}, "ωB97M-V": {"core_hours": 31.66, "card_hours": 0.34}, "searches, and other runs": {"core_hours": 725.53, "card_hours": 0.31}}}